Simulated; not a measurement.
{"formula": "Rb3SrMg2Cl9", "space_group": "P-3m1", "property": "relaxed structure and formation energy", "method": {"name": "r²SCAN+rVV10", "program": "dft"}, "notes": ["A learned potential took the relaxation's first steps, and DFT finished it. No distortion of lower symmetry was looked for, except any that an order of spins or orbitals brings, so the crystal may be unstable against one.", "The hull is built from a list of measured and predicted phases of these elements, in the same method. Most of those were relaxed by a learned potential and then loosely by DFT, which in a few left the potential's cell as it was.", "A label such as Rb1 counts that element's sites, in the structure's order.", "The formation energy is relative to bcc Rb, fcc Sr (ferromagnetic in r²SCAN+rVV10, unlike the real metal; the moments lower that metal by about 8 meV per Sr atom), hcp Mg and Cl₂ molecules.", "Our list of phases has no other structure of this formula, so none was compared.", "The gap of a halide in r²SCAN+rVV10 is typically 25 to 35% too narrow, by our tests."], "values": {"formation_energy_eV_per_atom": -2.404, "energy_above_hull_meV_per_atom": 34, "cohesive_energy_eV_per_atom": 3.73, "band_gap_eV": 5.64, "gap_is_direct": false, "least_direct_gap_eV": 5.74, "density_g_per_cm3": 2.85, "volume_Å3_per_atom": 27.66, "magnetic_order": "none", "dimensions_of_bonding": 3, "is_polar": false, "nearest_neighbours_Å": {"Mg–Cl": 2.46, "Sr–Cl": 2.78, "Rb–Cl": 3.55}, "neighbours": {"Rb1": "12 Cl (6 at 3.60 and 6 at 3.63 Å) [RbCl₁₂ cuboctahedron]", "Rb2": "12 Cl (3 at 3.55, 6 at 3.63 and 3 at 3.91 Å) [RbCl₁₂ cuboctahedron]", "Sr": "6 Cl at 2.78 Å [SrCl₆ octahedron, angles 87 to 93°]", "Mg": "6 Cl (3 at 2.46 and 3 at 2.52 Å) [MgCl₆ octahedron]", "Cl1": "2 Mg at 2.52 Å (180° apart) and 4 Rb (2 at 3.55 and 2 at 3.63 Å)", "Cl2": "1 Mg at 2.46 Å, 1 Sr at 2.78 Å and 4 Rb (1 at 3.60, 2 at 3.63 and 1 at 3.91 Å)"}, "lowest_mixture_of_other_formulas": [{"formula": "Rb3Mg2Cl7", "space_group": "I4/mmm", "share_of_atoms": 0.4, "formation_energy_eV_per_atom": -2.31, "structure_is_from": "Alexandria"}, {"formula": "RbMgCl3", "space_group": "P6_3/mmc", "share_of_atoms": 0.333, "formation_energy_eV_per_atom": -2.307, "structure_is_from": "the Materials Project"}, {"formula": "RbSr2Cl5", "space_group": "P2_1/c", "share_of_atoms": 0.267, "formation_energy_eV_per_atom": -2.795, "structure_is_from": "the Materials Project"}], "energy_above_that_mixture_meV_per_atom": 34}, "structure": {"cell": {"a": 7.266, "c": 9.073}, "sites": [["Rb", "1a", 0, 0, 0], ["Rb", "2d", "1/3", "2/3", 0.3162], ["Sr", "1b", 0, 0, 0.5], ["Mg", "2d", "1/3", "2/3", 0.8462], ["Cl", "3e", 0.5, 0, 0], ["Cl", "6i", 0.1753, 0.8247, 0.6868]], "relaxed_in": "r²SCAN+rVV10", "before_relaxation": {"source": "a calculated one from the Alexandria database", "space_group": "P-3m1", "cell": {"a": 7.396, "c": 9.261}, "sites": [["Rb", "1a", 0, 0, 0], ["Rb", "2d", "1/3", "2/3", 0.3076], ["Sr", "1b", 0, 0, 0.5], ["Mg", "2d", "1/3", "2/3", 0.8436], ["Cl", "3e", 0.5, 0, 0], ["Cl", "6i", 0.1751, 0.8249, 0.6871]]}}, "notes_on_the_results": {"notes": ["Through its 6 Cl, Sr shares corners with 6 Mg. Through its 6 Cl, Mg shares corners with 3 Sr and 3 Mg (Mg–Cl–Mg 180°). That count leaves out Rb.", "No moments survive from a start with parallel spins.", "The band gap is indirect, from A to Γ. The least direct gap lies at Γ."], "on_the_method": {"known_error": "On compounds with a large volume per atom in our tests, it missed measured formation enthalpies by 0.06 eV per atom and volumes by 1.7% on average. Its competing phases and elements may have used any of our builds. Put on one zero, their energies agreed within 0.13 meV per atom in nine of ten, but about one magnetic run in fifty ended in another state."}}, "run_times": {"relaxation_and_ground_state": ["The learned potential PET-MAD, first guess at the structure, which DFT may not use (15 atoms): 11 s on 4 vCPUs (AMD EPYC).", "r²SCAN+rVV10 single point, 2 runs (15 atoms): 13 s (100 k-points) and 16 s (36 k-points, spin-polarised) on 4 vCPUs (Intel Xeon).", "r²SCAN+rVV10 relaxation (15 atoms, 36 k-points, 5 steps): 4 s on 16 vCPUs (AMD EPYC).", "r²SCAN+rVV10 single point with band energies (15 atoms, 36 k-points, bands at 24 k-points): 3 s on 16 vCPUs (AMD EPYC).", "r²SCAN+rVV10 single point with band energies (15 atoms, 36 k-points, bands at 6 k-points): 10 s on 4 vCPUs (Intel Xeon).", "Together these used 5.2 vCPU-minutes."]}}